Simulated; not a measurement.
{"material": "amorphous Hf₀.₉B₀.₁O₁.₉₅ on monolayer MoS₂", "family": "amorphous insulators on monolayer channels", "design": {"channel": "MoS2", "host": "Hf", "guest": "B", "share": 0.1, "nitrogen": 0}, "what": "one cell of amorphous Hf₀.₉B₀.₁O₁.₉₅", "formula": "Hf31B4O68", "method": "Quenched from the melt with the learned potential PET-MAD, which also gave the vibrations, and relaxed with its cell in r²SCAN (our DFT code). The gap with vibrations is from one snapshot, so its difference from the gap at rest is noisy. A gap is at Γ. It passes over one filled level for every 20 anions, and up to as many empty ones that are spread over fewer than ten atoms. The optical permittivity is from r²SCAN in VASP.", "check_against_measurements": {"summary": "This method failed its check, against 20 barriers for holes by photoemission on MoS₂ and WS₂ of one or more layers. A change of insulator was 1.31 eV off (root mean square), where 0.5 was allowed and predicting no change gives 1.28. The values were 1.0 eV off, and the worst, one each of TiO₂ and ZnO, 2.5 eV. Three changes of channel on silica were 0.95 eV off, against 0.57. Six conduction edges by internal photoemission were from 0.4 eV too low to 1.4 eV too high. These figures are from before hydrogen was tethered to the anions in the melt. The channel's gap, which the barrier for electrons subtracts, is unchecked, as are the density, the permittivity and the bonds.", "properties": {}}, "caveats": ["By our own rule, a cell is partly crystallised if its cations' strongest Bragg peak is over half a perfect crystal's. Glassy ones have 0.15 to 0.4 of it, and some lie between.", "The hybrid's gaps of these glasses can miss those of real films by about 2 eV either way. Silica's is 9.9 eV against a measured 8.9 (Afanas'ev and Stesmans, 2000)."], "quench_ps": 13.8, "partly_crystallised": true, "density_g_cm3": 8.437, "optical_permittivity_zz": 3.911, "gap_ev": {"r2scan": 4.565, "hse06": 5.652, "dielectric_dependent_pbe0": 6.461, "dielectric_dependent_pbe0_with_vibrations": 6.173}, "cations": {"B": {"anions_around": 3.25, "median_bond_angstrom": 1.378}, "Hf": {"anions_around": 6.355, "median_bond_angstrom": 2.105}}, "largest_force_left_ev_angstrom": 0.047, "structure_from_learned_potential": {"lattice_angstrom": [[10.974, 0.0, 0.0], [0.0, 10.974, 0.0], [0.0, 0.0, 10.974]], "sites_fractional": [["O", 0.4583, 0.6559, 0.0544], ["Hf", 0.6968, 0.3894, 0.2357], ["Hf", 0.5553, 0.8719, 0.5872], ["O", 0.9932, 0.9928, 0.7928], ["Hf", 0.818, 0.0021, 0.737], ["O", 0.3798, 0.9121, 0.8877], ["O", 0.1149, 0.824, 0.5731], ["Hf", 0.6234, 0.7246, 0.1362], ["O", 0.5766, 0.046, 0.9892], ["O", 0.3566, 0.5164, 0.4545], ["Hf", 0.9112, 0.5975, 0.1621], ["O", 0.0636, 0.2336, 0.9618], ["O", 0.5938, 0.7928, 0.9605], ["O", 0.5908, 0.3428, 0.0859], ["Hf", 0.1219, 0.1379, 0.7845], ["Hf", 0.4979, 0.1931, 0.0681], ["O", 0.4124, 0.9901, 0.6383], ["O", 0.5969, 0.5444, 0.1965], ["Hf", 0.008, 0.8952, 0.9609], ["O", 0.2478, 0.7146, 0.9912], ["O", 0.7136, 0.8942, 0.1692], ["Hf", 0.75, 0.0239, 0.0432], ["O", 0.7443, 0.581, 0.7914], ["O", 0.8249, 0.4379, 0.1009], ["O", 0.8274, 0.8173, 0.7033], ["O", 0.8495, 0.0327, 0.5659], ["O", 0.3041, 0.5388, 0.1889], ["O", 0.2252, 0.4357, 0.9198], ["O", 0.9882, 0.7887, 0.1226], ["O", 0.6862, 0.7786, 0.4907], ["Hf", 0.9912, 0.7276, 0.6575], ["Hf", 0.3593, 0.3462, 0.8106], ["Hf", 0.4528, 0.4707, 0.0837], ["O", 0.6988, 0.1452, 0.1857], ["O", 0.6276, 0.9694, 0.7318], ["O", 0.787, 0.6541, 0.0163], ["O", 0.8202, 0.8955, 0.9256], ["Hf", 0.7203, 0.7457, 0.841], ["O", 0.4197, 0.0919, 0.2031], ["Hf", 0.4148, 0.6161, 0.6182], ["O", 0.3928, 0.7859, 0.5365], ["O", 0.1002, 0.4502, 0.4825], ["O", 0.8454, 0.0517, 0.3211], ["O", 0.8915, 0.6148, 0.5556], ["O", 0.7543, 0.2237, 0.6878], ["Hf", 0.2048, 0.5359, 0.3483], ["B", 0.8665, 0.2627, 0.6443], ["O", 0.042, 0.1911, 0.4069], ["O", 0.7633, 0.7022, 0.2826], ["Hf", 0.3293, 0.7337, 0.1704], ["Hf", 0.0738, 0.8057, 0.285], ["O", 0.1406, 0.0589, 0.6083], ["Hf", 0.1552, 0.3554, 0.0722], ["Hf", 0.1437, 0.5998, 0.8862], ["O", 0.4864, 0.2238, 0.883], ["Hf", 0.2623, 0.9349, 0.5398], ["O", 0.3151, 0.6438, 0.773], ["O", 0.5775, 0.5717, 0.5479], ["Hf", 0.0487, 0.4169, 0.6618], ["Hf", 0.5071, 0.3982, 0.4838], ["O", 0.3331, 0.0613, 0.4133], ["O", 0.934, 0.8595, 0.3945], ["O", 0.7291, 0.3381, 0.8722], ["O", 0.968, 0.2312, 0.7093], ["Hf", 0.8236, 0.4812, 0.917], ["Hf", 0.0002, 0.0339, 0.4724], ["O", 0.3413, 0.3079, 0.0818], ["O", 0.0235, 0.744, 0.8504], ["B", 0.7945, 0.1502, 0.2697], ["O", 0.3023, 0.146, 0.8], ["Hf", 0.4992, 0.1294, 0.3874], ["Hf", 0.978, 0.3551, 0.3787], ["O", 0.0489, 0.5315, 0.0478], ["B", 0.065, 0.1204, 0.0356], ["Hf", 0.7546, 0.8848, 0.3517], ["Hf", 0.4186, 0.7399, 0.8907], ["O", 0.1326, 0.1598, 0.1478], ["O", 0.2395, 0.7204, 0.3334], ["O", 0.6068, 0.9872, 0.4312], ["O", 0.1116, 0.3935, 0.2516], ["Hf", 0.4628, 0.0483, 0.8126], ["O", 0.8305, 0.2642, 0.2987], ["O", 0.9768, 0.4659, 0.827], ["Hf", 0.7463, 0.5996, 0.4529], ["O", 0.4857, 0.7965, 0.2319], ["O", 0.7738, 0.1274, 0.8769], ["O", 0.1844, 0.3186, 0.719], ["O", 0.0405, 0.6281, 0.2971], ["B", 0.7489, 0.2336, 0.8177], ["O", 0.9452, 0.0578, 0.0599], ["O", 0.6762, 0.4267, 0.4199], ["O", 0.8891, 0.3478, 0.5561], ["O", 0.5202, 0.3008, 0.3118], ["O", 0.5386, 0.7379, 0.7301], ["O", 0.5031, 0.226, 0.5362], ["O", 0.2191, 0.8894, 0.1694], ["Hf", 0.2462, 0.0511, 0.2419], ["O", 0.422, 0.4278, 0.6619], ["O", 0.146, 0.9582, 0.3759], ["O", 0.1357, 0.0317, 0.9627], ["O", 0.8554, 0.494, 0.316], ["O", 0.1095, 0.5889, 0.6929], ["O", 0.4583, 0.471, 0.9083]]}, "structure_after_r2scan": {"lattice_angstrom": [[10.632, 0.095, -0.083], [0.095, 11.226, 0.146], [-0.083, 0.146, 10.993]], "sites_fractional": [["O", 0.4439, 0.6554, 0.0399], ["Hf", 0.6894, 0.3993, 0.2441], ["Hf", 0.5585, 0.8708, 0.5912], ["O", 0.0107, 0.9835, 0.7973], ["Hf", 0.8287, 0.9939, 0.7421], ["O", 0.3753, 0.9227, 0.8687], ["O", 0.11, 0.8317, 0.5733], ["Hf", 0.6181, 0.7207, 0.1303], ["O", 0.5778, 0.0395, 0.9842], ["O", 0.3549, 0.52, 0.455], ["Hf", 0.908, 0.5984, 0.1693], ["O", 0.0638, 0.2306, 0.959], ["O", 0.5935, 0.7944, 0.9561], ["O", 0.5864, 0.3413, 0.0999], ["Hf", 0.1258, 0.1391, 0.7825], ["Hf", 0.5102, 0.1871, 0.0721], ["O", 0.4194, 0.9965, 0.6295], ["O", 0.5832, 0.5466, 0.1932], ["Hf", 0.0425, 0.8832, 0.9642], ["O", 0.2213, 0.7429, 0.9799], ["O", 0.7112, 0.887, 0.1633], ["Hf", 0.7594, 0.0108, 0.0365], ["O", 0.7524, 0.5785, 0.804], ["O", 0.8204, 0.4442, 0.1132], ["O", 0.8238, 0.8167, 0.6971], ["O", 0.852, 0.0512, 0.577], ["O", 0.2928, 0.5404, 0.1797], ["O", 0.2333, 0.4413, 0.9289], ["O", 0.9887, 0.7837, 0.1261], ["O", 0.6786, 0.7747, 0.4847], ["Hf", 0.9902, 0.7272, 0.6521], ["Hf", 0.364, 0.3462, 0.813], ["Hf", 0.4449, 0.4685, 0.075], ["O", 0.7005, 0.1354, 0.1674], ["O", 0.6334, 0.9668, 0.7329], ["O", 0.7837, 0.6548, 0.0233], ["O", 0.8344, 0.8863, 0.9249], ["Hf", 0.7307, 0.7418, 0.847], ["O", 0.4247, 0.0929, 0.2079], ["Hf", 0.4117, 0.6183, 0.6197], ["O", 0.3889, 0.7896, 0.5422], ["O", 0.1031, 0.4389, 0.475], ["O", 0.8369, 0.0491, 0.3205], ["O", 0.8919, 0.6082, 0.5594], ["O", 0.7474, 0.2524, 0.6989], ["Hf", 0.2017, 0.5341, 0.3426], ["B", 0.8627, 0.2699, 0.6487], ["O", 0.0398, 0.1836, 0.3968], ["O", 0.7561, 0.6977, 0.2818], ["Hf", 0.3169, 0.7323, 0.1591], ["Hf", 0.0698, 0.8049, 0.2901], ["O", 0.1381, 0.0622, 0.6074], ["Hf", 0.1537, 0.3488, 0.0712], ["Hf", 0.1431, 0.5979, 0.8744], ["O", 0.4965, 0.2241, 0.8864], ["Hf", 0.2609, 0.9424, 0.5412], ["O", 0.3177, 0.6431, 0.7815], ["O", 0.5773, 0.5719, 0.557], ["Hf", 0.0483, 0.4215, 0.6545], ["Hf", 0.5036, 0.3977, 0.4962], ["O", 0.323, 0.0718, 0.414], ["O", 0.9243, 0.8587, 0.3988], ["O", 0.7673, 0.327, 0.8999], ["O", 0.9681, 0.236, 0.7145], ["Hf", 0.8429, 0.4812, 0.9291], ["Hf", 0.9912, 0.0324, 0.4666], ["O", 0.3422, 0.3031, 0.0825], ["O", 0.0162, 0.7377, 0.8415], ["B", 0.7867, 0.1471, 0.2623], ["O", 0.3104, 0.1537, 0.7903], ["Hf", 0.4942, 0.1352, 0.4062], ["Hf", 0.975, 0.3461, 0.3759], ["O", 0.0314, 0.5319, 0.0367], ["B", 0.0721, 0.1164, 0.032], ["Hf", 0.7423, 0.8815, 0.3452], ["Hf", 0.4168, 0.7555, 0.8826], ["O", 0.1349, 0.1599, 0.1473], ["O", 0.2397, 0.7153, 0.3269], ["O", 0.6048, 0.9873, 0.433], ["O", 0.1029, 0.3946, 0.2444], ["Hf", 0.4741, 0.0558, 0.8086], ["O", 0.8151, 0.2586, 0.2976], ["O", 0.9903, 0.4734, 0.8204], ["Hf", 0.7426, 0.599, 0.4554], ["O", 0.4755, 0.7962, 0.2179], ["O", 0.7778, 0.1203, 0.8703], ["O", 0.1859, 0.3257, 0.7228], ["O", 0.0341, 0.6301, 0.3081], ["B", 0.7614, 0.2358, 0.8269], ["O", 0.9581, 0.0448, 0.0562], ["O", 0.6708, 0.4319, 0.4265], ["O", 0.8888, 0.3451, 0.5517], ["O", 0.5135, 0.3008, 0.3291], ["O", 0.5412, 0.7387, 0.7317], ["O", 0.5004, 0.227, 0.5537], ["O", 0.2087, 0.8908, 0.1669], ["Hf", 0.2479, 0.0472, 0.2406], ["O", 0.4186, 0.4334, 0.6654], ["O", 0.1447, 0.9544, 0.3749], ["O", 0.1539, 0.0372, 0.963], ["O", 0.8527, 0.4918, 0.324], ["O", 0.1189, 0.5896, 0.6801], ["O", 0.4728, 0.4611, 0.905]]}, "run_times": ["r²SCAN and HSE06 on the channel in our DFT code, 2 runs (3 to 12 atoms): 8 to 30 s each on 16 vCPUs (AMD EPYC, Intel Xeon).", "melt, quench and vibrations of the glass with PET-MAD, 6 runs (103 atoms): 1,745 to 2,161 s each on 4 vCPUs (AMD EPYC).", "r²SCAN relaxation of the glass in our DFT code, 6 runs (103 atoms): 133 to 695 s each on 16 vCPUs (AMD EPYC, Intel Xeon).", "levels of the glass in our DFT code, once with HSE06 and twice with dielectric-dependent PBE0, 6 runs (103 atoms): 471 to 980 s each on 16 vCPUs (AMD EPYC).", "melt and quench of the film with PET-MAD, 16 runs (124 atoms): 748 to 2,413 s each on 4 vCPUs (AMD EPYC, Intel Xeon).", "relaxation of the sheet on the film with PET-MAD and D3, 16 runs (160 atoms): 231 to 644 s each on 4 vCPUs (AMD EPYC, Intel Xeon).", "r²SCAN+rVV10 relaxation of the stack in our DFT code, 15 runs (160 atoms): 90 to 228 s each on 16 vCPUs (AMD EPYC, Intel Xeon).", "r²SCAN+rVV10 relaxation of the stack in our DFT code, with no result as it stopped with an error, 2 runs: 203 s each on 16 vCPUs (Intel Xeon)."]}